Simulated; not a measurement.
{"formula": "Ba4GaGe3", "space_group": "Pmm2", "property": "relaxed structure and formation energy", "method": {"name": "r²SCAN", "program": "dft", "known_error": "On alloys and other crystals with few anions or none in our tests, it missed measured formation enthalpies by 0.05 eV per atom and volumes by 1.5% on average. Its competing phases and elements may have used any of our builds. Put on one zero, their energies agreed within 0.13 meV per atom in nine of ten, but about one magnetic run in fifty ended in another state."}, "notes": ["A learned potential took the relaxation's first steps, and DFT finished it. No distortion of lower symmetry was looked for, except any that an order of spins or orbitals brings, so the crystal may be unstable against one.", "The hull is built from a list of measured and predicted phases of these elements, in the same method. Most of those were relaxed by a learned potential and then loosely by DFT, which in a few left the potential's cell as it was.", "The states at the Fermi level are averaged over about 0.1 eV.", "A label such as Ba1 counts that element's sites, in the structure's order.", "The formation energy is relative to bcc Ba, α-Ga and diamond Ge.", "Our list of phases has no other structure of this formula, so none was compared."], "caution": "Some of these results are doubtful; see the notes after them.", "structure": {"cell": {"a": 4.342, "b": 5.049, "c": 12.304}, "sites": [["Ba", "1a", 0, 0, 0], ["Ba", "1b", 0, 0.5, 0.4893], ["Ba", "1c", 0.5, 0, 0.2679], ["Ba", "1d", 0.5, 0.5, 0.7711], ["Ga", "1a", 0, 0, 0.6917], ["Ge", "1b", 0, 0.5, 0.1958], ["Ge", "1c", 0.5, 0, 0.5674], ["Ge", "1d", 0.5, 0.5, 0.071]], "relaxed_in": "r²SCAN", "before_relaxation": {"source": "a calculated one from the Alexandria database", "space_group": "Pmm2", "cell": {"a": 4.377, "b": 5.053, "c": 12.468}, "sites": [["Ba", "1a", 0, 0, 0], ["Ba", "1b", 0, 0.5, 0.4913], ["Ba", "1c", 0.5, 0, 0.2697], ["Ba", "1d", 0.5, 0.5, 0.7733], ["Ga", "1a", 0, 0, 0.6922], ["Ge", "1b", 0, 0.5, 0.1968], ["Ge", "1c", 0.5, 0, 0.5688], ["Ge", "1d", 0.5, 0.5, 0.0721]]}}, "values": {"formation_energy_eV_per_atom": -0.666, "energy_above_hull_meV_per_atom": 21, "cohesive_energy_eV_per_atom": 3.49, "band_gap_eV": 0.0, "states_at_fermi_level_per_eV_per_atom": 0.32, "unenhanced_sommerfeld_coefficient_mJ_per_K2_per_mol_of_atoms": 0.76, "density_g_per_cm3": 5.15, "volume_Å3_per_atom": 33.71, "magnetic_order": "ferromagnetic", "kind_of_order_is_decided_in_this_method": false, "net_moment_μB_per_formula_unit": 0.57, "dimensions_of_bonding": 3, "is_polar": true, "nearest_neighbours_Å": {"Ga–Ge": 2.66, "Ge–Ge": 2.66, "Ba–Ge": 3.44, "Ba–Ga": 3.47}, "neighbours": {"Ba1": "6 Ge (4 at 3.44 and 2 at 3.49 Å), 1 Ga at 3.79 Å and 8 Ba (2 at 3.95, 2 at 4.34 and 4 at 4.36 Å)", "Ba2": "5 Ge (4 at 3.47 and 1 at 3.61 Å), 2 Ga at 3.55 Å and 8 Ba (2 at 4.09, 4 at 4.30 and 2 at 4.34 Å)", "Ba3": "7 Ge (4 at 3.45, 2 at 3.50 and 1 at 3.69 Å) and 8 Ba (2 at 3.95, 4 at 4.30 and 2 at 4.34 Å)", "Ba4": "4 Ga at 3.47 Å, 3 Ge (2 at 3.56 and 1 at 3.69 Å) and 8 Ba (2 at 4.09, 2 at 4.34 and 4 at 4.36 Å)", "Ga": "2 Ge at 2.66 Å (110° apart) and 7 Ba (4 at 3.47, 2 at 3.55 and 1 at 3.79 Å)", "Ge1 and Ge3": "2 Ge at 2.66 Å (109° apart) and 7 Ba at 3.44 to 3.69 Å", "Ge2": "2 Ga at 2.66 Å (110° apart) and 7 Ba (4 at 3.47, 2 at 3.56 and 1 at 3.69 Å)"}, "lowest_mixture_of_other_formulas": [{"formula": "Ba3Ga2Ge2", "space_group": "Immm", "share_of_atoms": 0.438, "formation_energy_eV_per_atom": -0.68, "structure_is_by_analogy": true}, {"formula": "BaGe", "space_group": "Cmcm", "share_of_atoms": 0.375, "formation_energy_eV_per_atom": -0.719, "structure_is_from": "the Materials Project"}, {"formula": "Ba2Ge", "space_group": "Pnma", "share_of_atoms": 0.188, "formation_energy_eV_per_atom": -0.64, "structure_is_from": "the Materials Project"}], "energy_above_that_mixture_meV_per_atom": 21}, "notes_on_the_results": {"notes": ["The relaxed crystal is itself among the listed phases, one from Alexandria.", "The magnetic order is undecided, since no order with opposed spins was tried. DFT often gives a metal weak moments that the real one lacks, so this one's may not be real."]}, "run_times": {"relaxation_and_ground_state": ["The learned potential PET-MAD, first guess at the structure, which DFT may not use (8 atoms): 9 s on 4 vCPUs (AMD EPYC).", "r²SCAN single point, 5 runs (8 atoms): from 14 s (120 k-points, light settings) to 36 s (336 k-points) on 4 vCPUs (AMD EPYC), summing to 2.1 min.", "r²SCAN single point (8 atoms, 336 k-points, spin-polarised): 24 s on 16 vCPUs (AMD EPYC).", "r²SCAN relaxation, 2 runs (8 atoms, 168 k-points, 5 steps): 20 s and 28 s (spin-polarised) on 16 vCPUs (AMD EPYC).", "r²SCAN single point with band energies (8 atoms, 336 k-points, bands at 177 k-points, spin-polarised): 39 s on 16 vCPUs (AMD EPYC).", "Together these used 39 vCPU-minutes."]}}